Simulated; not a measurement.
{"formula": "Ag2HgGeTe2S2", "space_group": "C2", "property": "large polarons", "method": {"name": "r²SCAN+rVV10, by Fröhlich's model and Feynman's solution of it, from the band masses, the Born charges and the vibrations at Γ, with the response to a field in r²SCAN", "program": "dft", "known_error": "In our tests on six simple semiconductors and halides, the electrons' coupling lay within 20% of the value that follows from measurements in five (listed by Devreese, arXiv:cond-mat/0004497) and was half of it in CuCl (whose measured phonon we took from memory), and holes, edges of d or f bands and compounds of Pb, Bi or Po weren't tested."}, "notes": ["Spin–orbit coupling is left out. Where an edge is made of the levels of Hg or Te, other than s levels, it can change that carrier's mass severalfold, and the other values change with the mass.", "Masses are in electron masses, at the polar phonons' energy from each band edge, and α is the Fröhlich coupling. The model leaves out short-range forces, which can trap a carrier whatever its α.", "Here k is in the reciprocal vectors of the cell that is given.", "The remaining notes are on the crystal's structure and ground state.", "r²SCAN+rVV10 puts Cu's and Ag's filled d levels too high, so such a compound's gap is typically 0.6 to 1.1 eV too narrow, and can close.", "With spin–orbit coupling a gap in r²SCAN+rVV10 is usually too narrow, so it needn't be nearer the real one than the gap without."], "caution": "Some of these results are doubtful; see the notes after them.", "structure": {"cell": {"a": 13.286, "b": 5.929, "c": 5.912, "beta": 114.69}, "sites": [["Ag", "4c", 0.245, 0, 0.3191], ["Hg", "2a", 0, 0.4226, 0], ["Ge", "2b", 0, 0.9197, 0.5], ["Te", "4c", 0.139, 0.1829, 0.8427], ["S", "4c", 0.1063, 0.7268, 0.3582]], "relaxed_in": "r²SCAN+rVV10", "starting_structure": "a calculated one from the Open Quantum Materials Database"}, "values": {"electron_frohlich_coupling": null, "electron_polaron_binding_meV": null, "electron_polaron_mass_m_e": null, "hole_frohlich_coupling": null, "hole_polaron_binding_meV": null, "hole_polaron_mass_m_e": null, "mean_longitudinal_polar_phonon_meV": null}, "ground_state": {"method": "r²SCAN+rVV10", "program": "dft", "energy_above_hull_meV_per_atom": 47, "magnetic_order": "none"}, "notes_on_the_results": {"notes": ["A polar vibration is so soft that the coupling depends on small errors in the forces. The lowest polar one lies at 22 cm⁻¹, and its kinetic energy is 49% Hg, 30% Ag and 18% Te. Adding (2.5 meV)² to the square of each vibration's energy changes the coupling by more than our limit of 8%.", "ε∞ is 10.48 and ε₀ is 16.0, and 1/ε∞ − 1/ε₀, as a mean over directions, is 0.0328. The longitudinal polar modes that screen most lie between 5 and 46 meV. One mean stands for them only roughly. Of all this, only ε∞ counts as a value.", "Electrons, at Γ: the conductivity mass is 0.10, and α uses ⟨√m⟩² = 0.10. Summed over the polar modes, α is 0.35, and with a mean phonon of 15 meV the length √(ħ/2mω) is 50.3 Å. The polaron is bound by 5.2 meV, and its mass is 0.11. None of these numbers for the electrons counts as a value, since they rest on that soft vibration.", "Holes, at a point near k = (0.08, 0, −0.01): the conductivity mass is 0.25, and α uses ⟨√m⟩² = 0.78. Summed over the polar modes, α is 0.97, and with a mean phonon of 15 meV the length √(ħ/2mω) is 18.1 Å. The polaron is bound by 14.6 meV, and its mass is 0.31. By direction and band, the masses run from about 0.38 to 3.2 or more, so one mass stands for them only roughly. At 0.73 Å⁻¹ from this edge the band is still within 0.05 eV of it, where even the heaviest fitted mass would put it 0.63 eV away. So these carriers are heavier along that way than the model takes them to be, and their values are rough. None of these numbers for the holes counts as a value, since they rest on that soft vibration, and since in some directions their band turns back short of the energy at which its mass is fitted, which can make the conductivity mass several times too light.", "With so narrow a calculated gap, ε∞ and a light band's mass can be far off, and the polarons' values with them."]}, "run_times": {"this_property": ["r²SCAN+rVV10 finite-difference Γ-point phonons with their ground state (8 atoms, 200 k-points): 3.4 min on 16 vCPUs (AMD EPYC).", "r²SCAN DFPT permittivity and Born charges with their ground state (8 atoms, 200 k-points, further k-points of its own for the field's response): 2.1 min on 16 vCPUs (Intel Xeon).", "r²SCAN+rVV10 single point with band energies, 2 runs (8 atoms, 120 k-points): 12 s (bands at 197 k-points) and 15 s (bands at 105 k-points) on 16 vCPUs (AMD EPYC).", "r²SCAN+rVV10 single point with band energies, 3 runs (8 atoms, 120 k-points): from 17 s (bands at 1 k-point) to 25 s (bands at 17 k-points) on 4 vCPUs (AMD EPYC), summing to 62 s.", "Together these used 99 vCPU-minutes."]}}